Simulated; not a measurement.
{"material": "amorphous Si₃₉Sc₂₉Al₂₆Y₆ oxide", "family": "silicate, aluminate and oxynitride glasses", "design": {"Al": 26, "Mg": 0, "Sr": 0, "La": 0, "Y": 6, "Sc": 29, "Ta": 0, "Ti": 0, "nitrogen": 0}, "nominal_atomic_percent": {"Si": 14.47, "Sc": 10.76, "Al": 9.65, "Y": 2.23, "O": 62.89}, "method": "A learned potential (a NEP fitted to r²SCAN) cooled 16 melts of about 399 atoms from 3660 K at 7 K/ps in LAMMPS. Anions were kept from pairing in the melts, and any percentage of N in the name is of the anions. The densities and neighbours are the potential's, at 300 K, over the 16 that stayed amorphous. The mean coordination counts the anions around a cation, which lie within 2.4 Å of Al, 2.75 Å of Sc, 2.1 Å of Si and 3 Å of Y. The neighbours are counted in the same way. The rest are means over small cells, which the potential quenched faster. r²SCAN in the DFT code relaxed the atoms without spin, in a cell whose volume the potential had set, and HSE06 was run on the result. A gap lies between a cell's highest filled and lowest empty levels at Γ, so tail and defect states count. The formation energy is from the elements' crystals and O₂ and N₂ molecules, with no correction. The quench is many orders of magnitude faster than any real melt's, and the glass has no hydrogen or pores, so a deposited film may be denser or lighter. This composition may crystallise or unmix when it is really melted.", "check_against_measurements": {"summary": "This method's density was compared with 56 measurements on bulk silicate, aluminate and oxynitride glasses, of which 23 were new after the potential's last refit. It was 4% low on average and 11% low at worst, in the only glass with Ta, and a change between two glasses was off by 3.7% (root mean square). Only one glass had Ti, and every one with nitrogen also had Mg, Sr, Sc, Y or La. The number density is the same quantity over the known mean mass, so it has the same errors. No deposited film was compared, and nor was any gap, formation energy or coordination number.", "properties": {"density": {"bar": "met", "least_change_taken_as_resolved": "8%"}, "number density": {"bar": "met", "least_change_taken_as_resolved": "8%"}}}, "density_g_per_cm3": {"mean": 3.012, "standard_error": 0.01}, "atoms_per_nm3": {"mean": 77.041, "standard_error": 0.255}, "mean_coordination": {"mean": 4.741, "standard_error": 0.011}, "formation_energy_ev_per_atom": {"mean": -3.239, "standard_error": 0.007}, "r2scan_gap_ev": {"mean": 4.22, "standard_error": 0.14}, "hse06_gap_ev": {"mean": 5.535, "standard_error": 0.124}, "each_glass_density_g_per_cm3": [3.002, 3.035, 2.959, 3.089, 2.93, 2.955, 3.027, 3.066, 2.99, 2.994, 3.011, 3.047, 3.038, 3.015, 3.021, 3.015], "neighbours": {"Al": {"O": {"number": 4.268, "distance_angstrom": 1.801}}, "Sc": {"O": {"number": 5.749, "distance_angstrom": 2.162}}, "Si": {"O": {"number": 4.011, "distance_angstrom": 1.634}}, "Y": {"O": {"number": 6.669, "distance_angstrom": 2.381}}}, "small_cells": {"asked": 6, "relaxed": 6, "with_hse06": 6, "whose_relaxation_ended_early": 0, "with_crystalline_order": 0}, "run_times": ["a learned potential's quench at 7 K/ps in LAMMPS, 4 melts to a run, 4 runs (399 to 401 atoms): 3,999 to 5,485 s each on 4 vCPUs (AMD EPYC).", "a learned potential's quench of 6 small cells in LAMMPS (81 atoms): 317 s on 4 vCPUs (AMD EPYC).", "r²SCAN relaxation, 6 runs (78 to 81 atoms): 30 to 82 s each on 16 vCPUs (AMD EPYC).", "r²SCAN single point, 6 runs (78 to 81 atoms): 7 to 24 s each on 16 vCPUs (AMD EPYC, Intel Xeon).", "HSE06 single point, 6 runs (78 to 81 atoms): 14 to 18 s each on 16 vCPUs (AMD EPYC)."]}